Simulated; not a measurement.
{"formula": "Sc4PdCuGa2", "space_group": "R-3m", "property": "Bader charges", "method": {"name": "r²SCAN, with Bader's analysis of the density", "program": "our DFT code", "known_error": "In our tests on over 100 crystals, our DFT code's and VASP's mean charges of an element differed by 0.01 e in the median, and by about 0.3 e at most, in perchlorates, where our DFT code's match a calculation with all the electrons."}, "notes": ["A Bader charge is not an oxidation state: in a salt it's usually smaller, and in an alloy it also counts how the atoms share the space.", "Our own script averages the atoms' charges, and gives any maximum of the density on a bond between two like atoms of a non-metal or metalloid to those atoms.", "Electrons between the atoms, as in an electride, count as an atom's unless the density has a maximum there."], "structure": {"cell": {"a": 4.682, "c": 22.94}, "sites": [["Sc", "6c", 0, 0, 0.1257], ["Sc", "6c", 0, 0, 0.3757], ["Pd", "3a", 0, 0, 0], ["Cu", "3b", 0, 0, 0.5], ["Ga", "6c", 0, 0, 0.249]], "relaxed_in": "r²SCAN", "starting_structure": "a calculated one from the Alexandria database"}, "values": {"mean_charges_e": {"Sc": 1.51, "Pd": -1.69, "Cu": -1.27, "Ga": -1.53}, "mean_basin_volumes_Å3": {"Sc": 11.6, "Pd": 26.1, "Cu": 21.9, "Ga": 25.4}}, "ground_state": {"method": "r²SCAN", "program": "our DFT code", "energy_above_hull_meV_per_atom": 18, "magnetic_order": "none"}, "run_times": {"this_property": ["Our DFT code, r²SCAN single point with Bader charges (8 atoms, 784 k-points): 25 s on 4 vCPUs (AMD EPYC)."]}}